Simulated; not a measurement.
{"formula": "Ti3V3Sn2", "space_group": "R32", "property": "altermagnetism and spin splitting", "method": {"name": "r²SCAN", "program": "dft", "known_error": "Its classing of a given order agreed with a second analysis for all 137 antiferromagnets in our tests, so it is as sure as the calculated order and structure."}, "notes": ["The values leave out spin–orbit coupling.", "The remaining notes are on the crystal's structure and ground state.", "r²SCAN can give a metal moments that are too large, or that the real one lacks, and can choose the wrong order.", "r²SCAN's large moments on V made several metals' volumes over 5% too large in our tests."], "caution": "The crystal's structure or ground state is in some doubt; see the notes after the results.", "values": {"is_altermagnet": false, "largest_spin_moment_within_a_sphere_μB": 1.52}, "structure": {"cell": {"a": 7.318, "c": 8.754}, "sites": [["Ti", "9d", 0.254, 0, 0], ["V", "9e", 0.7411, 0, 0.5], ["Sn", "6c", 0, 0, 0.255]], "relaxed_in": "r²SCAN", "starting_structure": "a calculated one from the Open Quantum Materials Database"}, "ground_state": {"method": "r²SCAN", "program": "dft", "energy_above_hull_meV_per_atom": 102, "magnetic_order": "antiferromagnetic"}, "notes_on_the_results": {"notes": ["In the calculated order, spins are opposed in all of the Ti–V pairs at 2.57 Å and in half of the V–V pairs at 3.07 Å. The real crystal's pattern can be another.", "It isn't an altermagnet, since a translation takes one spin's atoms to the other's, which makes the two spins' bands the same at every k-point. None of the orders that were searched is one.", "The remaining notes are on the crystal's structure and ground state.", "In its magnetic order, a distortion shifts atoms by up to 0.05 Å, which is averaged out in the structure that is given."]}}